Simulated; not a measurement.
{"formula": "LaNi4B", "space_group": "P6/mmm", "property": "shifts of the vibrations at Γ with pressure", "method": {"name": "harmonic modes at Γ, from force constants by perturbation theory in r²SCAN, in cells with 2% less and more volume, with the shape and atoms relaxed", "program": "The DFT code, with our own scripts for the modes and their slopes", "known_error": "In our only test on a metal, Sb, the slope was nearly twice the measured one, while in 14 insulators without moments, half of 62 measured slopes, all under 10 cm⁻¹ per GPa, were met within 0.4."}, "notes": ["A Grüneisen parameter is −d ln ν/d ln V, and a slope is that times the frequency over the bulk modulus, both at zero pressure and 0 K.", "In our tests, two codes' Grüneisen parameters differed by up to 0.15 for lines above 170 cm⁻¹, and mostly by up to 0.4 for those from 90 to 150, and none under 90 was compared. For a line near 90 cm⁻¹ that pressure softens fast, they were −5.9 and −4.4.", "In our tests on 20 non-magnetic metals in r²SCAN, 1.5 times the k-points along each axis changed the highest line's Grüneisen parameter by 3% or less in 18, and by 10 and 14% in the other two.", "The k-points can move a metal's low modes far: in our tests a denser mesh raised one by half in one metal, and made a large imaginary one real in another."], "caution": "Some of these results are doubtful; see the notes after them.", "values": {"highest_mode_slope_cm-1_per_GPa": 5.4, "highest_mode_gruneisen_parameter": 1.44, "least_gruneisen_parameter_of_modes_from_50_cm-1": 0.2, "modes": [{"frequency_cm-1": 83, "symmetry": "E1u", "allowed_in": "infrared", "gruneisen_parameter": 2.3, "slope_cm-1_per_GPa": 1.3, "kinetic_energy_and_motion": "La 81%, Ni 17%"}, {"frequency_cm-1": 88, "symmetry": "E2g", "allowed_in": "Raman", "gruneisen_parameter": 1.4, "slope_cm-1_per_GPa": 0.8, "kinetic_energy_and_motion": "Ni 99%"}, {"frequency_cm-1": 95, "symmetry": "A2u", "allowed_in": "infrared", "gruneisen_parameter": 1.4, "slope_cm-1_per_GPa": 0.8, "kinetic_energy_and_motion": "La 63%, Ni 34%"}, {"frequency_cm-1": 140, "symmetry": "E1u", "allowed_in": "infrared", "gruneisen_parameter": 1.7, "slope_cm-1_per_GPa": 1.6, "kinetic_energy_and_motion": "La 52%, Ni 48%"}, {"frequency_cm-1": 142, "symmetry": "E1g", "allowed_in": "Raman", "gruneisen_parameter": 1.2, "slope_cm-1_per_GPa": 1.1, "kinetic_energy_and_motion": "Ni 100%"}, {"frequency_cm-1": 148, "symmetry": "A2u", "allowed_in": "infrared", "gruneisen_parameter": 0.7, "slope_cm-1_per_GPa": 0.7, "kinetic_energy_and_motion": "La 100%"}, {"frequency_cm-1": 161, "symmetry": "E1u", "allowed_in": "infrared", "gruneisen_parameter": 2.0, "slope_cm-1_per_GPa": 2.1, "kinetic_energy_and_motion": "Ni 73%, La 26%"}, {"frequency_cm-1": 166, "symmetry": "B1u", "allowed_in": "neither Raman nor infrared", "gruneisen_parameter": 0.3, "slope_cm-1_per_GPa": 0.3, "kinetic_energy_and_motion": "Ni 100%"}, {"frequency_cm-1": 169, "symmetry": "B2g", "allowed_in": "neither Raman nor infrared", "gruneisen_parameter": 0.2, "slope_cm-1_per_GPa": 0.2, "kinetic_energy_and_motion": "Ni 100%"}, {"frequency_cm-1": 186, "symmetry": "E2g", "allowed_in": "Raman", "gruneisen_parameter": 1.95, "slope_cm-1_per_GPa": 2.4, "kinetic_energy_and_motion": "Ni 97%"}, {"frequency_cm-1": 203, "symmetry": "B1g", "allowed_in": "neither Raman nor infrared", "gruneisen_parameter": 2.0, "slope_cm-1_per_GPa": 2.6, "kinetic_energy_and_motion": "Ni 98%"}, {"frequency_cm-1": 204, "symmetry": "E2u", "allowed_in": "neither Raman nor infrared", "gruneisen_parameter": 1.74, "slope_cm-1_per_GPa": 2.3, "kinetic_energy_and_motion": "Ni 100%"}, {"frequency_cm-1": 219, "symmetry": "E1u", "allowed_in": "infrared", "gruneisen_parameter": 1.76, "slope_cm-1_per_GPa": 2.5, "kinetic_energy_and_motion": "Ni 94%"}, {"frequency_cm-1": 219, "symmetry": "A1g", "allowed_in": "Raman", "gruneisen_parameter": 1.41, "slope_cm-1_per_GPa": 2.0, "kinetic_energy_and_motion": "Ni 100%"}, {"frequency_cm-1": 225, "symmetry": "E1g", "allowed_in": "Raman", "gruneisen_parameter": 2.0, "slope_cm-1_per_GPa": 2.9, "kinetic_energy_and_motion": "Ni 100%"}, {"frequency_cm-1": 245, "symmetry": "A2u", "allowed_in": "infrared", "gruneisen_parameter": 2.76, "slope_cm-1_per_GPa": 4.4, "kinetic_energy_and_motion": "Ni 98%"}, {"frequency_cm-1": 251, "symmetry": "B1g", "allowed_in": "neither Raman nor infrared", "gruneisen_parameter": 2.72, "slope_cm-1_per_GPa": 4.4, "kinetic_energy_and_motion": "Ni 93%"}, {"frequency_cm-1": 293, "symmetry": "B2u", "allowed_in": "neither Raman nor infrared", "gruneisen_parameter": 2.06, "slope_cm-1_per_GPa": 3.9, "kinetic_energy_and_motion": "Ni 100%"}, {"frequency_cm-1": 491, "symmetry": "E1u", "allowed_in": "infrared", "gruneisen_parameter": 1.21, "slope_cm-1_per_GPa": 3.9, "kinetic_energy_and_motion": "B 93%; stretches Ni–B"}, {"frequency_cm-1": 545, "symmetry": "E2g", "allowed_in": "Raman", "gruneisen_parameter": 1.0, "slope_cm-1_per_GPa": 3.5, "kinetic_energy_and_motion": "B 97%; stretches Ni–B"}, {"frequency_cm-1": 570, "symmetry": "B1g", "allowed_in": "neither Raman nor infrared", "gruneisen_parameter": 1.51, "slope_cm-1_per_GPa": 5.6, "kinetic_energy_and_motion": "B 91%; stretches Ni–B"}, {"frequency_cm-1": 579, "symmetry": "A2u", "allowed_in": "infrared", "gruneisen_parameter": 1.44, "slope_cm-1_per_GPa": 5.4, "kinetic_energy_and_motion": "B 93%; stretches Ni–B"}], "bulk_modulus_GPa": 154, "percent_change_of_axes_for_1_percent_of_volume": {"a": 0.34, "c": 0.31}}, "structure": {"cell": {"a": 5.074, "c": 6.931}, "sites": [["La", "1a", 0, 0, 0], ["La", "1b", 0, 0, 0.5], ["Ni", "2c", "1/3", "2/3", 0], ["Ni", "6i", 0.5, 0, 0.2946], ["B", "2d", "1/3", "2/3", 0.5]], "relaxed_in": "r²SCAN", "starting_structure": "a calculated one from the Materials Project"}, "ground_state": {"method": "r²SCAN", "program": "dft", "energy_above_hull_meV_per_atom": 0, "magnetic_order": "none"}, "notes_on_the_results": {"notes": ["If it's really a metal, free electrons largely hide the infrared lines.", "A separate calculation of its harmonic spectrum, by frozen waves, found no imaginary mode at its own wavevectors."]}, "run_times": {"this_property": ["r²SCAN relaxation in a fixed cell, 5 runs (12 atoms, 700 k-points): from 10 s to 15 s (both of those: 3 steps) on 16 vCPUs, summing to 61 s.", "r²SCAN DFPT Γ-point phonons with their ground state, 3 runs (12 atoms, 700 k-points): 36 to 41 min each on 16 vCPUs (AMD EPYC), summing to 1.9 h.", "Together these used 31 vCPU-hours."]}}